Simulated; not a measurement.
{"formula": "Sc3Ag2Zn", "space_group": "P-3m1", "property": "plasma frequency and Fermi velocity", "method": {"name": "r²SCAN", "program": "The DFT code and BoltzTraP2 26.3.1", "known_error": "In our tests on 28 metals, its plasma frequencies missed the measured ones by 13% in the median and were mostly too high, most of all in the magnets Fe and FeSn, at 1.7 and 2.6 times the measured."}, "notes": ["BoltzTraP2 interpolated the bands from 1791 irreducible k-points. The sums over the Fermi surface are at 300 K, without spin–orbit coupling. The plasma frequency is Drude's, unscreened. All electrons are taken to have one mean free path λ, which isn't calculated. Correlations that make electrons heavier are left out."], "caution": "The crystal's structure or ground state is in some doubt; see the notes after the results.", "values": {"plasma_frequency_eV": 4.21, "rms_fermi_velocity_1e5_m_per_s": 4.48, "resistivity_times_mean_free_path_1e-16_ohm_m2": 13.1, "lowest_plasma_frequency_eV": 3.89, "highest_plasma_frequency_eV": 4.36, "resistivity_times_mean_free_path_along_best_axis_1e-16_ohm_m2": 12.3, "resistivity_times_mean_free_path_along_worst_axis_1e-16_ohm_m2": 14.9}, "structure": {"cell": {"a": 4.794, "c": 11.751}, "sites": [["Sc", "2c", 0, 0, 0.2472], ["Sc", "2d", "1/3", "2/3", 0.0825], ["Sc", "2d", "1/3", "2/3", 0.5857], ["Ag", "1a", 0, 0, 0], ["Ag", "1b", 0, 0, 0.5], ["Ag", "2d", "1/3", "2/3", 0.3293], ["Zn", "2d", "1/3", "2/3", 0.8327]], "relaxed_in": "r²SCAN", "starting_structure": "a calculated one from the Alexandria database"}, "ground_state": {"method": "r²SCAN", "program": "dft", "energy_above_hull_meV_per_atom": 7, "magnetic_order": "none"}, "notes_on_the_results": {"notes": ["The plasma frequency is 4.36 eV in the ab plane and 3.89 along c, with a root mean square of 4.21. On their own k-mesh, these sums have 0.66 states per eV and atom at the Fermi level.", "The resistivity times λ is 12.3 × 10⁻¹⁶ Ω m² in the ab plane and 14.9 along c, with a harmonic mean of 13.1.", "The remaining notes are on the crystal's structure and ground state.", "Another structure of this formula, one from Alexandria in space group P4/mmm, lies 7 meV per atom below the crystal."]}, "run_times": {"this_property": ["r²SCAN single point with band energies, 10 runs (12 atoms, 243 k-points): from 11 s (bands at 50 k-points) to 88 s (bands at 895 k-points) on 16 vCPUs, summing to 5.1 min.", "BoltzTraP2, band interpolation and Boltzmann transport, 5 runs (12 atoms): from 7 s (9 bands, 50 irreducible k-points) to 33 s (9 bands, 1,791 irreducible k-points) on 4 vCPUs (AMD EPYC), summing to 65 s.", "Together these used 86 vCPU-minutes."]}}